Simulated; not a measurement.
{"formula": "Sb4Te3", "space_group": "R-3m", "property": "phonon-limited electrical resistivity", "method": {"name": "An attempt at harmonic phonons and their coupling to the electrons by linear response in r²SCAN, without spin–orbit coupling", "program": "dft", "known_error": "In our tests it gave 0.35 to 1.6 times the measured resistivities of 37 compounds, and typically 0.85 times."}, "notes": ["The run wasn't on the structure given, but on the one to which it relaxes again in r²SCAN without dispersion forces."], "caution": "The crystal's structure or ground state is in some doubt; see the notes after the results.", "values": {"resistivity_300K_microohm_cm": null}, "structure": {"cell": {"a": 4.302, "c": 84.315}, "sites": [["Sb", "6c", 0, 0, 0.0319], ["Sb", "6c", 0, 0, 0.2507], ["Sb", "6c", 0, 0, 0.3195], ["Sb", "6c", 0, 0, 0.4626], ["Te", "6c", 0, 0, 0.1058], ["Te", "6c", 0, 0, 0.1841], ["Te", "6c", 0, 0, 0.3958]], "relaxed_in": "r²SCAN+rVV10", "starting_structure": "a measured one from the Crystallography Open Database"}, "ground_state": {"method": "r²SCAN+rVV10", "program": "dft", "energy_above_hull_meV_per_atom": 2, "magnetic_order": "none"}, "notes_on_the_results": {"notes": ["No value is given. On its mesh of k-points, and without spin–orbit coupling, r²SCAN gives it a gap of about 0.1 eV, so the linear response wasn't started. The crystal may be a semiconductor, or a semimetal whose small pockets that mesh misses.", "The remaining notes are on the crystal's structure and ground state.", "The ground state's bands, in r²SCAN+rVV10, touch or overlap only slightly, and that functional can close a real gap."]}, "run_times": {"this_property": ["r²SCAN single point (14 atoms, 49 k-points): 12 s on 4 vCPUs (AMD EPYC).", "r²SCAN relaxation, 2 runs (14 atoms): 9 s (49 k-points, 7 steps) and 10 s (100 k-points, 5 steps) on 16 vCPUs (AMD EPYC).", "Together these used 5.9 vCPU-minutes."]}}